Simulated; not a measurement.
{"formula": "Cs3KRu2O8", "space_group": "P-3m1", "property": "Bader charges", "method": {"name": "r²SCAN, with Bader's analysis of the density", "program": "our DFT code", "known_error": "In our tests on over 100 crystals, our DFT code's and VASP's mean charges of an element differed by 0.01 e in the median, and by about 0.3 e at most, in perchlorates, where our DFT code's match a calculation with all the electrons."}, "notes": ["Sites are numbered by element in the order of the structure's list, and are given only where an element's atoms differ by 0.05 e or more.", "A Bader charge is not an oxidation state: in a salt it's usually smaller, and in an alloy it also counts how the atoms share the space.", "Our own script averages the atoms' charges, and gives any maximum of the density on a bond between two like atoms of a non-metal or metalloid to those atoms.", "The remaining notes are on the crystal's structure and ground state.", "r²SCAN can choose the wrong magnetic order, or give one to a crystal that really has none."], "caution": "The crystal's structure or ground state is in some doubt; see the notes after the results.", "values": {"mean_charges_e": {"Cs": 0.88, "K": 0.88, "Ru": 2.06, "O": -0.96}, "charges_of_unlike_sites_e": {"O1": -0.91, "O2": -0.97}, "mean_basin_volumes_Å3": {"Cs": 35.4, "K": 18.7, "Ru": 12.8, "O": 18.6}}, "structure": {"cell": {"a": 6.419, "c": 8.386}, "sites": [["Cs", "1a", 0, 0, 0], ["Cs", "2d", "1/3", "2/3", 0.3405], ["K", "1b", 0, 0, 0.5], ["Ru", "2d", "1/3", "2/3", 0.7859], ["O", "2d", "1/3", "2/3", 0.9941], ["O", "6i", 0.1854, 0.8146, 0.7041]], "relaxed_in": "r²SCAN", "starting_structure": "a calculated one from the Alexandria database"}, "ground_state": {"method": "r²SCAN", "program": "our DFT code", "energy_above_hull_meV_per_atom": 1, "magnetic_order": "antiferromagnetic"}, "notes_on_the_results": {"notes": ["The remaining notes are on the crystal's structure and ground state.", "Without a U, the gap in r²SCAN of a compound with moments on an open d shell can be several times too narrow.", "The ground state leaves out spin–orbit coupling, which is strong on Ru, and can change or remove the moments, and with them the order and any gap."]}, "run_times": {"this_property": ["Our DFT code, r²SCAN single point with Bader charges (28 atoms, 72 k-points, spin-polarised): 53 s on 16 vCPUs (Intel Xeon)."]}}